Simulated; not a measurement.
{"formula": "Al2O3", "space_group": "C2/m", "property": "effective masses", "method": {"name": "r²SCAN without spin–orbit coupling or phonons, as the bare bands' conductivity masses, averaged over each edge's carriers at 300 K", "program": "The DFT code and BoltzTraP2 26.3.1"}, "notes": ["A carrier's mass is the harmonic mean over directions.", "The distance to the next band is the least at one k-point, among the states within 0.1 eV of the edge.", "Coordinates of k are in the reciprocal axes of the conventional cell.", "The remaining notes are on the crystal's structure and ground state.", "A real form can lie above another if it is made at high pressure or temperature. DFT can also misrank two forms, as r²SCAN puts rutile above anatase, and hcp Co above bcc.", "The gap in r²SCAN is typically 20 to 30% too narrow, by our tests."], "caution": "Some of these results are doubtful; see the notes after them.", "values": {"electron_mass_mₑ": 0.4, "electron_masses_by_direction_mₑ": {"at 36° from c": 0.39, "along b": 0.4, "at 36° from the normal to the bc plane": 0.41}, "electron_density_of_states_mass_mₑ": 0.4, "effective_density_of_conduction_states_at_300_K_per_cm3": 6.3e+18, "conduction_bottom_at": "Γ", "distance_to_the_next_conduction_band_eV": 2.56, "hole_mass_mₑ": 3.2, "hole_masses_by_direction_mₑ": {"at 36° from the normal to the bc plane": 2.5, "at 36° from c": 2.7, "along b": 6.2}, "hole_density_of_states_mass_mₑ": 4.2, "effective_density_of_valence_states_at_300_K_per_cm3": 2.1e+20, "valence_top_at": "zone-boundary point k = (1, 0, −0.5)", "distance_to_the_next_valence_band_eV": 0.62}, "structure": {"cell": {"a": 11.807, "b": 2.909, "c": 5.62, "beta": 104.06}, "sites": [["Al", "4i", 0.0904, 0, 0.2957], ["Al", "4i", 0.342, 0, 0.1828], ["O", "4i", 0.1606, 0, 0.6089], ["O", "4i", 0.1734, 0, 0.067], ["O", "4i", 0.4951, 0, 0.7572]], "relaxed_in": "r²SCAN", "starting_structure": "a measured one from the Crystallography Open Database"}, "ground_state": {"method": "r²SCAN", "program": "dft", "energy_above_hull_meV_per_atom": 20, "magnetic_order": "none"}, "notes_on_the_results": {"notes": ["The remaining notes are on the crystal's structure and ground state.", "The crystal lies 20 meV per atom above another structure of this formula, a measured one (COD 2300448) in space group R-3c."], "on_the_method": {"known_error": "We have no test on bands as narrow as its holes', whose masses depend strongly on the functional, and whose real carriers often hop as small polarons, while in our tests the electrons' masses of 12 semiconductors were 8% off HSE06's."}}, "run_times": {"this_property": ["r²SCAN single point with band energies, 2 runs (10 atoms, 96 k-points): 8 s (bands at 168 k-points) and 8 s (bands at 155 k-points) on 4 vCPUs (AMD EPYC).", "r²SCAN single point with band energies, 3 runs (10 atoms, 96 k-points): from 3 s (bands at 296 k-points) to 4 s (bands at 320 k-points) on 16 vCPUs (AMD EPYC), summing to 10 s.", "BoltzTraP2, band interpolation and Boltzmann transport (10 atoms, 2 bands, 579 irreducible k-points): 8 s on 4 vCPUs (AMD EPYC).", "Together these used 4.3 vCPU-minutes."]}}